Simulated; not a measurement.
{"formula": "Pd9AuSn2", "space_group": "P4/mmm", "property": "plasma frequency and Fermi velocity", "method": {"name": "r²SCAN", "program": "The DFT code and BoltzTraP2 26.3.1", "known_error": "In our tests on 28 metals, its plasma frequencies missed the measured ones by 13% in the median and were mostly too high, most of all in the magnets Fe and FeSn, at 1.7 and 2.6 times the measured."}, "notes": ["BoltzTraP2 interpolated the bands from 1734 irreducible k-points. The sums over the Fermi surface are at 300 K, without spin–orbit coupling. The plasma frequency is Drude's, unscreened. All electrons are taken to have one mean free path λ, which isn't calculated. Correlations that make electrons heavier are left out."], "values": {"plasma_frequency_eV": 3.77, "rms_fermi_velocity_1e5_m_per_s": 3.38, "resistivity_times_mean_free_path_1e-16_ohm_m2": 13.3, "lowest_plasma_frequency_eV": 3.76, "highest_plasma_frequency_eV": 3.78, "resistivity_times_mean_free_path_along_best_axis_1e-16_ohm_m2": 12.3, "resistivity_times_mean_free_path_along_worst_axis_1e-16_ohm_m2": 13.9}, "structure": {"cell": {"a": 4.009, "c": 11.847}, "sites": [["Pd", "1a", 0, 0, 0], ["Pd", "2e", 0, 0.5, 0.5], ["Pd", "2g", 0, 0, 0.3341], ["Pd", "4i", 0, 0.5, 0.1675], ["Au", "1c", 0.5, 0.5, 0], ["Sn", "2h", 0.5, 0.5, 0.3297]], "relaxed_in": "r²SCAN", "starting_structure": "a calculated one from the Alexandria database"}, "ground_state": {"method": "r²SCAN", "program": "dft", "energy_above_hull_meV_per_atom": 24, "magnetic_order": "none"}, "notes_on_the_results": {"notes": ["The plasma frequency is 3.78 eV in the ab plane and 3.76 along c, with a root mean square of 3.77. On their own k-mesh, these sums have 0.76 states per eV and atom at the Fermi level.", "The resistivity times λ is 13.9 × 10⁻¹⁶ Ω m² in the ab plane and 12.3 along c, with a harmonic mean of 13.3."]}, "run_times": {"this_property": ["r²SCAN single point with band energies (12 atoms, 256 k-points, bands at 50 k-points): 43 s on 4 vCPUs (Intel Xeon).", "r²SCAN single point with band energies, 10 runs (12 atoms, 256 k-points): from 8 s (bands at 115 k-points) to 42 s (bands at 320 k-points) on 16 vCPUs, summing to 4.1 min.", "BoltzTraP2, band interpolation and Boltzmann transport, 5 runs (12 atoms): from 4 s (10 bands, 50 irreducible k-points) to 25 s (11 bands, 1,734 irreducible k-points) on 4 vCPUs (Intel Xeon), summing to 47 s.", "Together these used 71 vCPU-minutes."]}}